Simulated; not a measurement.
{"reaction": "[MoO₂(C₂O₄)(OH)(H₂O)]⁻ + C₂H₂O₄ ⇌ [MoO₂(C₂H₂O₄)(C₂O₄)(OH)]⁻ + H₂O", "what": "Exchange of hydroxide, oxide or water for C₂H₂O₄, to give Mo(VI) with 2 × oxalate, at a net charge of −1", "ligand": {"name": "oxalate", "as_a_neutral_molecule": "C₂H₂O₄", "SMILES_without_its_movable_protons,_and_with_its_donors_numbered": "[O-:1]C(=[O:2])C([O-:3])=[O:4]"}, "about": "An equilibrium in water at 25 °C and infinite dilution, of the sort that decides what wet etches, cleans and polishes dissolve and keep in solution. A complex here has one central atom, and is given in its lowest form found, with whatever number of bound waters that has. Ions and ligands are crossed to fill series, so many of these species would really precipitate, polymerise or react further, or form too slowly to be seen, and none of that is considered.", "series": ["Exchange of hydroxide, oxide or water for C₂H₂O₄, to give M(VI) with 2 × oxalate, at a net charge of −1", "Exchange of hydroxide, oxide or water for L, with a charge of 0, to give Mo(VI) with 2 × L, at a net charge of −1", "Exchange of hydroxide, oxide or water for C₂H₂O₄, to give Mo(VI) with n × oxalate, at a net charge of −1", "Exchange of hydroxide, oxide or water for C₂H₂O₄, to give Mo(VI) with 2 × oxalate, at a net charge of q"], "method": {"solvent": "There are two models of the water, both inside a continuum. The fuller one gives each solute 12 explicit outer waters, beyond any that are bound to its centre. The other has no outer waters. The continuum has no hydrogen bonds, and hydrates small or highly charged ions too weakly, so without outer waters a reaction that neutralises charge is often too favourable by many powers of ten.", "structures": "The learned potential OrbMol-v2, with a cheap continuum and corrections from DFT, searched the number of bound waters, the donors, the protons' places, the shape and the conformation. The lowest forms were then relaxed in B3LYP-D4 by PySCF, in C-PCM water with SMD's radii, with def2-SVP on H to F, def2-TZVP on heavier atoms (less the main groups' f functions), and diffuse functions on N, chalcogens and halogens. They were ranked by their free energy in ωB97M-V, the main method, less 8 kJ/mol for each bound water, which is our estimate of its gain from outer waters. The lowest was given outer waters, as were any close second and any likely form with one or two more bound waters, which may last only among outer ones. The lowest of those was then taken, by that method and the potential's vibrations, or by DFT's own where those were in doubt. It's used in every method. The model with no outer waters uses the form from which that cluster was begun, which needn't be its own lowest. Except under its clusters, a species is described below as it is with no outer waters.", "outer_waters": "The learned potential searched about 250 arrangements of the outer waters on that form, and B3LYP-D4 relaxed the whole of the likeliest cluster in which the solute keeps its protons and ligands. Its vibrations are from one-sided differences of DFT's forces, less the potential's estimate of their anharmonic error. A solute X has the chemical potential of X(H₂O)₁₂, less that of (H₂O)₁₂ at a twelfth of the liquid's concentration. One minimum so stands for the liquid's many arrangements. Bound waters may come off as it relaxes, which leaves more than 12 outer ones, and those further ones are subtracted at water's own chemical potential. The solute's conformation isn't searched again among the waters, so it may keep an inner hydrogen bond that they would really open. A free ligand, or an ion with only water's ligands, usually has the mean of two or three independent searches. Any CCSD(T) value with outer waters is ωB97M-V's, plus what CCSD(T) changes in the reaction without them, in which each proton is for this counted as H₃O⁺ less H₂O. There is none if a species has another form among the waters.", "free_energies": "All methods share the terms for nuclear motion: a rigid rotor with B3LYP-D4's unscaled harmonic vibrations, from differences of its forces, with Grimme's free-rotor entropy for modes under about 100 cm⁻¹. Small imaginary wavenumbers, which waters' nearly free turns often give, count as real. The terms include the spin's multiplicity and the symmetry number, which for a complex and its clusters is that of its donors on the nearest ideal polyhedron, halved if it's chiral and its ligand isn't. A linear complex has the whole molecule's, if that is larger. Other forms, conformers and orbital degeneracy aren't counted. Solutes are at 1 mol/L, and water is the pure liquid.", "stand_ins": "So it searched again, with a closed-shell element standing in for the centre, for the forms and outer waters of [MoO₂(C₂O₄)(OH)(H₂O)]⁻, and for the forms and outer waters of [MoO₂(C₂H₂O₄)(C₂O₄)(OH)]⁻. DFT relaxed both results with the real element, and the second was taken if it was clearly lower or a new form.", "energies": "Final energies are single points by PySCF, in the def2-TZVPD basis with density fitting, in SMD's continuum of water at 25 °C, with SMD18's radii for Br and I and at least 2 Å for each metal. Elements past Kr have def2's scalar-relativistic core potentials, and there is no other relativity, no spin–orbit coupling and no counterpoise correction. The second continuum is C-PCM, with 1.2 times the van der Waals radii (1.32 Å for H, and at least 2.4 Å for metals) and no surface tensions. The values in a vacuum are on the same structures. There most ions with two or more negative charges don't bind their last electrons, which only the basis holds in. CCSD(T) is a composite estimate of its basis limit in a vacuum, with ωB97M-V's solvation energy added: Hartree–Fock in quadruple zeta, MP2's correlation extrapolated from triple and quadruple zeta (both by PySCF), and Psi4's DLPNO-CCSD(T) less its local MP2 in triple zeta, with its normal cut-offs, but for a tight one on pairs and looser ones on triples. The bases are jun-cc-pV(n+d)Z for H, B to F and Al to Cl, cc-pwCVnZ for the d block, and aug-cc-pwCVnZ less its highest diffuse shell for the heavier p block, with core potentials from Cu on. The d block's outer cores and the heavier p block's d shells are correlated, and other cores are frozen. On 14 small reactions of ours, the local approximation was 0.014 eV (0.6% of their mean size) from canonical CCSD(T) on average, and at most 0.04 eV (3%), and bound every complex a little too weakly. The local approximation can err more for a metal's oxo ions than for other species. On seven such reactions it was within 0.04 eV of canonical CCSD(T) for four, and off by 1.0, 2.2 and 2.3 powers of ten for the rest, the last being for HMnO₄'s pKa with no outer waters, which it puts at −2.0 against the canonical −4.3 (about 50% off).", "water": "With outer waters, a water molecule's chemical potential is the step from (H₂O)₁₂ to (H₂O)₁₃, by the means of about 16 searches of each. Without them, it's that of one molecule in the continuum, at 55.34 mol/L.", "properties": "Charges, spins and Wiberg's bond orders are of ωB97M-V's orbitals in SMD, in intrinsic atomic orbitals that are built on the free atoms' Hartree–Fock orbitals. The frontier levels are that calculation's too, where the lowest empty one is often a diffuse state, and the dipole is about the centre of mass.", "tests": "Of 464 species that were searched again with twice the starts, 13 came out over 14 kJ/mol lower with outer waters, which is 2.5 powers of ten in a constant, and 13 as much higher. The largest fall was 25 kJ/mol. Of 925 searches of outer waters on ions that had several, 1 ended over 25 kJ/mol above their middle one, or the lower of two. Such a stray is left out, but wouldn't be noticed in a complex with a ligand, which nearly always has only one. In 189 reactions with no outer waters, ωB97M-V/def2-QZVPPD was 2.9 kJ/mol from the main method on average (4.2% of their free energies' mean size). In 189 reactions with no outer waters, ωB97M-V by Psi4 was 0.9 kJ/mol from the main method on average (1.3% of their free energies' mean size).", "runs": "The runs below include those on rival forms, whose warnings needn't apply to the forms that are used."}, "results": [{"model": "with 12 outer waters", "equation": "[MoO₂(C₂O₄)(OH)(H₂O)]⁻ + C₂H₂O₄ ⇌ [MoO₂(C₂H₂O₄)(C₂O₄)(OH)]⁻ + H₂O", "known_error": "We found too few measured constants of this sort to check it. As a rough guide, this is the check of our binding constants. Against 553 binding constants that were measured, or follow from measured constants, ωB97M-V's values with 12 outer waters were 2.5 powers of ten off on average (50% of their mean size), with a mean error of +1.8.", "scatter": "Independent searches of one solute's outer waters scatter by about 6 kJ/mol, which here is a standard deviation of about 1.5 in the value.", "log₁₀ K of exchange": {"ωB97M-V": -1.7, "PBE0-D3(BJ)": -1.7, "r²SCAN-D4": -3.2, "CCSD(T)": -1.1}, "agreement": "The 4 methods agree in sign, and span 2.1, or 124% of ωB97M-V's value. They share the structures and the model of the water, whose errors aren't in that spread."}, {"model": "with no outer waters", "equation": "[MoO₂(C₂O₄)(OH)(H₂O)]⁻ + C₂H₂O₄ ⇌ [MoO₂(C₂H₂O₄)(C₂O₄)(OH)]⁻ + H₂O", "known_error": "We found too few measured constants of this sort to check it. As a rough guide, this is the check of our binding constants. Against 553 binding constants that were measured, or follow from measured constants, ωB97M-V's values with no outer waters were 9.3 powers of ten off on average (185% of their mean size), with a mean error of +9.3.", "log₁₀ K of exchange": {"ωB97M-V": -2.0, "PBE0-D3(BJ)": -1.6, "r²SCAN-D4": -1.8, "LC-ωPBE-D3(BJ)": -1.8, "CCSD(T)": -1.4}, "agreement": "The 5 methods agree in sign, and span 0.6, or 30% of ωB97M-V's value. They share the structures and the model of the water, whose errors aren't in that spread.", "in_another_continuum": {"ωB97M-V in C-PCM": -2.0}}], "free_energy's_parts_kJ_per_mol": {"ωB97M-V energy in a vacuum": -34.4, "ωB97M-V SMD solvation": 23.8, "B3LYP-D4 nuclear motion, with spin and symmetry": 22.2, "total with no outer waters": 11.7, "ωB97M-V change to the model with outer waters": -2.0, "total with 12 outer waters": 9.7}, "species": [{"species": "[MoO₂(C₂O₄)(OH)(H₂O)]⁻", "spin": "singlet", "coordination_number": 6, "shape": "distorted octahedral", "opposite_each_other": ["H₂O and O", "O and carboxyl O of C₂O₄", "OH and carboxyl O of C₂O₄"], "bonds_to_the_centre": [{"donor": "carboxyl O of C₂O₄", "B3LYP-D4_lengths_Å": [2.073, 2.166], "ωB97M-V_bond_orders": [0.45, 0.33]}, {"donor": "O", "B3LYP-D4_lengths_Å": [1.701, 1.708], "ωB97M-V_bond_orders": [1.75, 1.72]}, {"donor": "OH", "B3LYP-D4_lengths_Å": [1.904], "ωB97M-V_bond_orders": [0.79]}, {"donor": "H₂O", "B3LYP-D4_lengths_Å": [2.444], "ωB97M-V_bond_orders": [0.15]}], "ωB97M-V_charges_e": {"Mo": 1.88, "C₂O₄": -1.38, "O, on average": -0.61, "H₂O": 0.1, "OH": -0.39}, "most_positive_proton": {"on": "O", "ωB97M-V_charge_e": 0.429, "B3LYP-D4_bond_length_Å": 0.971}, "ωB97M-V_levels_eV": {"highest filled": -10.136, "lowest empty": -0.044}, "ωB97M-V_dipole_D": 10.39, "ωB97M-V_SMD_solvation_energy_kJ_per_mol": -278.2, "CCSD_T1_diagnostic": 0.0227, "B3LYP-D4_zero_point_energy_kJ_per_mol": 184.2, "symmetry_number": 0.5, "searched": {"relaxations by the learned potential": 1320, "constitutions ranked by DFT": 126, "forms that DFT began to relax": 22}, "other_forms": [{"form": "[MoO₂(C₂O₄)(OH)]⁻", "spin": "singlet", "shape": "trigonal bipyramidal", "donors": {"carboxyl O of C₂O₄": 2, "O": 2, "OH": 1}, "free_energy_above_it_with_no_outer_waters_kJ_per_mol": {"ωB97M-V": 1.9, "PBE0-D3(BJ)": -4.5, "r²SCAN-D4": 2.5, "LC-ωPBE-D3(BJ)": -1.7}}], "its_clusters_with_outer_waters": [{"hydrogen_bonds_given_to_the_outer_waters": 3, "hydrogen_bonds_taken_from_them": 7, "ωB97M-V_charge_on_them_e": -0.09, "B3LYP-D4_bonds_to_the_centre_Å": {"carboxyl O of C₂O₄": [2.065, 2.151], "O": [1.704, 1.728], "OH": [1.892], "H₂O": [2.363]}, "ωB97M-V_chemical_potential_less_that_with_no_outer_waters_kJ_per_mol": 5.1}]}, {"species": "C₂H₂O₄", "spin": "singlet", "the_ligands'_movable_protons_are_on": {"carboxyl O": 2}, "most_positive_proton": {"on": "O", "ωB97M-V_charge_e": 0.444, "B3LYP-D4_bond_length_Å": 0.978}, "ωB97M-V_most_negative_donor's_charge_e": -0.55, "ωB97M-V_levels_eV": {"highest filled": -10.83, "lowest empty": 0.26}, "ωB97M-V_dipole_D": 4.28, "ωB97M-V_SMD_solvation_energy_kJ_per_mol": -45.9, "CCSD_T1_diagnostic": 0.0162, "B3LYP-D4_zero_point_energy_kJ_per_mol": 126.8, "symmetry_number": 1, "searched": {"relaxations by the learned potential": 176, "constitutions ranked by DFT": 1, "forms that DFT began to relax": 4}, "its_clusters_with_outer_waters": [{"hydrogen_bonds_given_to_the_outer_waters": 2, "hydrogen_bonds_taken_from_them": 3, "ωB97M-V_charge_on_them_e": 0.19, "ωB97M-V_chemical_potential_less_that_with_no_outer_waters_kJ_per_mol": -1.9}, {"hydrogen_bonds_given_to_the_outer_waters": 2, "hydrogen_bonds_taken_from_them": 2, "ωB97M-V_charge_on_them_e": 0.16, "ωB97M-V_chemical_potential_less_that_with_no_outer_waters_kJ_per_mol": -6.9}, {"hydrogen_bonds_given_to_the_outer_waters": 2, "hydrogen_bonds_taken_from_them": 4, "ωB97M-V_charge_on_them_e": 0.23, "ωB97M-V_chemical_potential_less_that_with_no_outer_waters_kJ_per_mol": -8.8}]}, {"species": "[MoO₂(C₂H₂O₄)(C₂O₄)(OH)]⁻", "spin": "singlet", "coordination_number": 6, "shape": "distorted octahedral", "opposite_each_other": ["O and carboxyl O of C₂H₂O₄", "O and carboxyl O of C₂O₄", "OH and carboxyl O of C₂O₄"], "bonds_to_the_centre": [{"donor": "carboxyl O of C₂O₄", "B3LYP-D4_lengths_Å": [2.044, 2.147], "ωB97M-V_bond_orders": [0.49, 0.35]}, {"donor": "carboxyl O of C₂H₂O₄", "B3LYP-D4_lengths_Å": [2.556], "ωB97M-V_bond_orders": [0.12]}, {"donor": "O", "B3LYP-D4_lengths_Å": [1.692, 1.704], "ωB97M-V_bond_orders": [1.79, 1.75]}, {"donor": "OH", "B3LYP-D4_lengths_Å": [1.946], "ωB97M-V_bond_orders": [0.67]}], "ωB97M-V_charges_e": {"Mo": 1.87, "C₂O₄": -1.33, "C₂H₂O₄": -0.03, "O, on average": -0.58, "OH": -0.36}, "the_ligands'_movable_protons_are_on": {"carboxyl O": 2}, "most_positive_proton": {"on": "O", "ωB97M-V_charge_e": 0.443, "B3LYP-D4_bond_length_Å": 0.978}, "ωB97M-V_levels_eV": {"highest filled": -10.229, "lowest empty": -0.224}, "ωB97M-V_dipole_D": 13.96, "ωB97M-V_SMD_solvation_energy_kJ_per_mol": -269.4, "CCSD_T1_diagnostic": 0.0215, "B3LYP-D4_zero_point_energy_kJ_per_mol": 251.6, "symmetry_number": 0.5, "searched": {"relaxations by the learned potential": 616, "constitutions ranked by DFT": 64, "forms that DFT began to relax": 19}, "other_forms": [{"form": "[MoO₂(C₂HO₄)(C₂O₄)]⁻", "spin": "singlet", "shape": "octahedral", "donors": {"carboxyl O of C₂O₄": 2, "carboxyl O of C₂HO₄": 2, "O": 2}, "the_ligands'_movable_protons_are_on": {"carboxyl O": 1}, "free_energy_above_it_with_no_outer_waters_kJ_per_mol": {"ωB97M-V": -18.4, "PBE0-D3(BJ)": -17.0, "r²SCAN-D4": -15.3, "LC-ωPBE-D3(BJ)": -19.9}}, {"form": "[MoO₂(C₂HO₄)(C₂O₄)(H₂O)]⁻", "spin": "singlet", "shape": "octahedral", "donors": {"carboxyl O of C₂HO₄": 1, "carboxyl O of C₂O₄": 2, "O": 2, "H₂O": 1}, "the_ligands'_movable_protons_are_on": {"carboxyl O": 1}, "free_energy_above_it_with_no_outer_waters_kJ_per_mol": {"ωB97M-V": 5.2, "PBE0-D3(BJ)": 7.3, "r²SCAN-D4": 6.1, "LC-ωPBE-D3(BJ)": 6.3}}], "B3LYP-D4_harmonic_wavenumbers_cm⁻¹": "18 33 51 61 63 77 117 141 157 173 193 242 248 262 294 304 339 346 374 415 451 460 484 544 556 571 592 594 688 782 834 847 848 857 904 931 992 1032 1181 1262 1310 1378 1394 1501 1718 1740 1751 1796 2746 3678 3739", "B3LYP-D4_atoms_Å": "Mo 0.000 0.000 0.000; O 1.172 -1.585 0.543; C 1.916 -2.227 -0.315; O 2.652 -3.157 -0.044; C 1.766 -1.665 -1.758; O 0.942 -0.675 -1.807; O 2.387 -2.146 -2.695; O -2.604 -4.389 -1.439; C -3.027 -3.340 -1.863; O -4.086 -3.183 -2.635; C -2.328 -2.006 -1.525; O -1.338 -2.022 -0.807; O -2.867 -0.947 -2.048; O -1.062 -0.209 1.315; O 1.041 1.263 0.428; O -1.222 0.860 -1.247; H -0.814 1.305 -2.011; H -4.497 -4.050 -2.825; H -2.305 -0.132 -1.784", "forms_compared_with_outer_waters": {"about": "Each is from its own search, and as DFT left it. Their free energies are by ωB97M-V and the learned potential's vibrations, and are unsure by about 10 kJ/mol. ", "forms": [{"form": "[MoO₂(C₂H₂O₄)(C₂O₄)(OH)]⁻", "spin": "singlet", "shape": "octahedral", "donors": {"carboxyl O of C₂O₄": 2, "carboxyl O of C₂H₂O₄": 1, "O": 2, "OH": 1}, "the_ligands'_movable_protons_are_on": {"carboxyl O": 2}, "free_energy_kJ_per_mol": 0}, {"form": "[MoO₂(C₂HO₄)(C₂O₄)]⁻", "spin": "singlet", "shape": "octahedral", "donors": {"carboxyl O of C₂O₄": 2, "carboxyl O of C₂HO₄": 2, "O": 2}, "the_ligands'_movable_protons_are_on": {"carboxyl O": 1}, "free_energy_kJ_per_mol": 16}]}, "its_clusters_with_outer_waters": [{"hydrogen_bonds_given_to_the_outer_waters": 2, "hydrogen_bonds_taken_from_them": 8, "ωB97M-V_charge_on_them_e": -0.06, "B3LYP-D4_bonds_to_the_centre_Å": {"carboxyl O of C₂O₄": [2.07, 2.137], "carboxyl O of C₂H₂O₄": [2.516], "O": [1.692, 1.711], "OH": [1.912]}, "ωB97M-V_chemical_potential_less_that_with_no_outer_waters_kJ_per_mol": -11.7}], "the_first_cluster's_B3LYP-D4_atoms_Å": "Mo 0.000 0.000 0.000; O 0.867 -1.464 1.179; C 1.766 -2.269 0.715; O 2.254 -3.203 1.338; C 2.164 -1.930 -0.748; O 1.476 -0.958 -1.212; O 3.040 -2.537 -1.360; O -2.327 -4.593 -0.996; C -2.503 -3.713 -1.820; O -3.282 -3.764 -2.856; C -1.768 -2.363 -1.664; O -1.023 -2.185 -0.712; O -2.029 -1.481 -2.586; O -1.439 0.035 0.925; O 0.919 1.323 0.516; O -0.656 0.540 -1.713; H 0.032 0.739 -2.438; H -3.870 -4.631 -2.859; H -1.530 -0.621 -2.362; O -2.052 -4.294 1.828; H -1.150 -4.303 2.226; H -1.935 -4.411 0.866; O -5.273 -2.363 -0.061; H -4.555 -2.164 0.591; H -5.107 -1.775 -0.829; O 4.939 -4.612 -1.497; H 4.315 -3.859 -1.441; H 5.819 -4.211 -1.418; O -4.807 -5.772 -2.737; H -5.259 -5.545 -1.873; H -5.497 -5.727 -3.416; O -4.766 -0.599 -2.209; H -4.022 -1.014 -2.681; H -5.469 -0.508 -2.871; O 1.112 0.998 -3.574; H 0.708 1.150 -4.441; H 1.732 0.237 -3.701; O 3.913 -5.519 0.965; H 3.344 -4.738 1.097; H 4.366 -5.318 0.117; O -5.761 -5.002 -0.368; H -5.586 -4.026 -0.277; H -6.708 -5.110 -0.193; O -3.270 1.775 -1.573; H -2.358 1.429 -1.619; H -3.832 0.999 -1.775; O -3.337 -1.882 1.818; H -2.827 -2.730 1.866; H -2.693 -1.218 1.502; O 0.389 -4.296 3.146; H 0.685 -5.197 3.346; H 1.102 -3.916 2.590; O 2.960 -1.057 -3.909; H 2.739 -1.672 -4.625; H 3.015 -1.616 -3.106"}], "run_times": ["a search by a learned potential (OrbMol-v2, with a cheap continuum), with single points by B3LYP-D4 in C-PCM water in PySCF (20 atoms): 224 s on 16 vCPUs (AMD EPYC).", "relaxation of the likeliest forms by B3LYP-D4 in C-PCM water, in PySCF, 5 runs (14 to 19 atoms): 181 to 825 s each on 8 vCPUs (AMD EPYC, Intel Xeon).", "a search by a learned potential (OrbMol-v2, with a cheap continuum), with single points and forces by B3LYP-D4 in C-PCM water in PySCF, 3 runs (20 to 25 atoms): 280 to 1,054 s each on 16 vCPUs (AMD EPYC, Intel Xeon).", "a search by a learned potential (OrbMol-v2, with a cheap continuum and a closed-shell stand-in for the centre), with single points by B3LYP-D4 in C-PCM water in PySCF (20 atoms): 272 s on 16 vCPUs (AMD EPYC).", "a search by a learned potential (OrbMol-v2, with a cheap continuum and a closed-shell stand-in for the centre), with single points and forces by B3LYP-D4 in C-PCM water in PySCF, 3 runs (20 to 25 atoms): 278 to 1,147 s each on 16 vCPUs (AMD EPYC, Intel Xeon).", "a search by a learned potential (OrbMol-v2, with a cheap continuum), with single points by B3LYP-D4 in C-PCM water in PySCF, 2 runs (3 to 8 atoms): 18 to 63 s each on 8 vCPUs (AMD EPYC).", "relaxation of the likeliest forms by B3LYP-D4 in C-PCM water, in PySCF, 2 runs (3 to 8 atoms): 17 to 76 s each on 4 vCPUs (AMD EPYC).", "vibrations by B3LYP-D4 in C-PCM water, in PySCF, 2 runs (3 to 8 atoms): 5 to 92 s each on 4 vCPUs (AMD EPYC).", "def2-TZVPD single points in PySCF, in four functionals in SMD water, and in ωB97M-V also in C-PCM and a vacuum, 12 runs (3 to 17 atoms): 11 to 1,397 s each on 4 vCPUs (AMD EPYC, Intel Xeon).", "vibrations by B3LYP-D4 in C-PCM water, in PySCF, 5 runs (11 to 19 atoms): 132 to 609 s each on 16 vCPUs (AMD EPYC, Intel Xeon).", "a search for forms with more bound waters by a learned potential (OrbMol-v2, with a cheap continuum), with single points by B3LYP-D4 in C-PCM water in PySCF, 2 runs (17 to 22 atoms): 51 to 77 s each on 8 vCPUs (AMD EPYC, Intel Xeon).", "a search of outer waters by a learned potential (OrbMol-v2, with a cheap continuum), 6 runs (44 to 55 atoms): 692 to 1,112 s each on 32 vCPUs (AMD EPYC).", "relaxation with outer waters by B3LYP-D4 in C-PCM water, in PySCF, 7 runs (44 to 52 atoms): 292 to 2,583 s each on 16 vCPUs (AMD EPYC, Intel Xeon).", "a search of outer waters by a learned potential (OrbMol-v2, with a cheap continuum), with a closed-shell stand-in for the centre, 3 runs (50 to 55 atoms): 985 to 1,633 s each on 32 vCPUs (AMD EPYC, Intel Xeon).", "vibrations with outer waters by B3LYP-D4 in C-PCM water, in PySCF, 8 runs (44 to 55 atoms): 1,257 to 3,134 s each on 32 vCPUs (AMD EPYC, Intel Xeon).", "def2-TZVPD single points in PySCF, in three functionals in SMD water, 3 runs (50 to 55 atoms): 905 to 1,746 s each on 32 vCPUs (AMD EPYC, Intel Xeon).", "def2-TZVPD single points in PySCF, in three functionals in SMD water, 3 runs (44 atoms): 649 to 722 s each on 16 vCPUs (AMD EPYC, Intel Xeon).", "relaxation of the likeliest forms by B3LYP-D4 in C-PCM water, in PySCF (22 atoms): 753 s on 16 vCPUs (AMD EPYC).", "def2-TZVPD single points in PySCF, in four functionals in SMD water, and in ωB97M-V also in C-PCM and a vacuum, 2 runs (19 atoms): 735 to 1,013 s each on 8 vCPUs (AMD EPYC).", "relaxation with outer waters by B3LYP-D4 in C-PCM water, in PySCF, 2 runs (55 atoms): 1,046 to 1,160 s each on 32 vCPUs (AMD EPYC)."]}